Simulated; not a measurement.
{"formula": "Sb2Se", "space_group": "C2/m", "property": "relaxed structure and formation energy", "method": {"name": "r²SCAN+rVV10", "program": "dft"}, "notes": ["A learned potential took the relaxation's first steps, and DFT finished it. No distortion of lower symmetry was looked for, except any that an order of spins or orbitals brings, so the crystal may be unstable against one.", "The values with spin–orbit coupling rest on a further run, with no atom moved. All the others leave it out.", "The hull is built from a list of measured and predicted phases of these elements, in the same method. Most of those were relaxed by a learned potential and then loosely by DFT, which in a few left the potential's cell as it was.", "The states at the Fermi level are averaged over about 0.1 eV.", "A label such as Sb1 counts that element's sites, in the structure's order.", "The formation energy is relative to rhombohedral Sb and trigonal Se."], "structure": {"cell": {"a": 12.671, "b": 4.177, "c": 7.279, "beta": 121.47}, "sites": [["Sb", "2a", 0, 0, 0], ["Sb", "2d", 0, 0.5, 0.5], ["Sb", "4i", 0.1747, 0, 0.8291], ["Se", "4i", 0.3582, 0, 0.701]], "relaxed_in": "r²SCAN+rVV10", "before_relaxation": {"source": "a calculated one from the Alexandria database", "space_group": "C2/m", "cell": {"a": 12.759, "b": 4.196, "c": 7.423, "beta": 120.68}, "sites": [["Sb", "2a", 0, 0, 0], ["Sb", "2d", 0, 0.5, 0.5], ["Sb", "4i", 0.1758, 0, 0.8281], ["Se", "4i", 0.36, 0, 0.7048]]}}, "values": {"formation_energy_eV_per_atom": -0.085, "energy_above_hull_meV_per_atom": 75, "cohesive_energy_eV_per_atom": 2.85, "band_gap_eV": 0.0, "states_at_fermi_level_per_eV_per_atom": 0.32, "unenhanced_sommerfeld_coefficient_mJ_per_K2_per_mol_of_atoms": 0.75, "density_g_per_cm3": 6.52, "volume_Å3_per_atom": 27.38, "magnetic_order": "none", "formation_energy_with_spin_orbit_eV_per_atom": -0.081, "band_gap_with_spin_orbit_eV": 0.0, "states_at_fermi_level_with_spin_orbit_per_eV_per_atom": 0.32, "dimensions_of_bonding": 3, "is_polar": false, "nearest_neighbours_Å": {"Sb–Se": 2.85}, "neighbours": {"Sb1": "4 Se at 2.87 Å and 2 Sb at 3.05 Å", "Sb2": "2 Se at 2.85 Å and 4 Sb at 3.08 Å", "Sb3": "1 Se at 2.92 Å and 5 Sb (2 at 3.04, 1 at 3.05 and 2 at 3.08 Å)", "Se": "4 Sb (1 at 2.85, 2 at 2.87 and 1 at 2.92 Å)"}, "lowest_mixture_of_other_formulas": [{"formula": "Sb2Se3", "space_group": "Pnma", "share_of_atoms": 0.556, "formation_energy_eV_per_atom": -0.289, "structure_is_from": "the Materials Project"}, {"formula": "Sb", "share_of_atoms": 0.444}], "energy_above_that_mixture_meV_per_atom": 75}, "notes_on_the_results": {"notes": ["Through its 4 Se, Sb1 shares edges with 2 Sb, and corners with 8 Sb (Sb–Se–Sb 93 to 94°). Through its 2 Se, Sb2 shares corners with 6 Sb (Sb–Se–Sb 94 to 170°). Through its 1 Se, Sb3 shares corners with 3 Sb (Sb–Se–Sb 93 to 170°).", "Another structure of this formula, one built by analogy with a form of Sb₂Te, in space group P-3m1, whose strongest bonds, judged by their lengths, form layers, lies 53 meV per atom below the crystal. That structure has a formation energy of −0.138 eV per atom and 29.5 Å³ per atom, and is listed with 9 atoms in its primitive cell. On its own mesh of k-points, that structure's gap is zero in r²SCAN+rVV10.", "No moments survive from a start with parallel spins."], "on_the_method": {"known_error": "On compounds with a large volume per atom in our tests, it missed measured formation enthalpies by 0.06 eV per atom and volumes by 1.7% on average. Its competing phases and elements may have used any of our builds. Put on one zero, their energies agreed within 0.13 meV per atom in nine of ten, but about one magnetic run in fifty ended in another state."}}, "run_times": {"relaxation_and_ground_state": ["The learned potential PET-MAD, first guess at the structure, which DFT may not use (6 atoms): 12 s on 4 vCPUs (AMD EPYC).", "r²SCAN+rVV10 single point, 2 runs (6 atoms): 9 s (225 k-points, light settings) and 11 s (72 k-points, spin-polarised) on 4 vCPUs (AMD EPYC).", "r²SCAN+rVV10 single point, 2 runs (6 atoms): 6 s (225 k-points, spin-polarised, light settings) and 8 s (576 k-points) on 16 vCPUs (AMD EPYC).", "r²SCAN+rVV10 relaxation, 2 runs (6 atoms): 11 s (225 k-points, 6 steps) and 14 s (576 k-points, 5 steps) on 16 vCPUs (AMD EPYC).", "r²SCAN+rVV10 single point with band energies (6 atoms, 288 k-points, bands at 386 k-points): 13 s on 16 vCPUs (AMD EPYC).", "r²SCAN+rVV10 single point with density of states (6 atoms, 135 k-points, 1,080-point k-mesh for the density of states): 10 s on 16 vCPUs (AMD EPYC).", "r²SCAN+rVV10+SOC single point with density of states (6 atoms, 135 k-points, 1,080-point k-mesh for the density of states): 27 s on 16 vCPUs (AMD EPYC).", "Together these used 26 vCPU-minutes."]}}